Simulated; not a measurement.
{"formula": "C16H6O8Pb2", "space_group": "C2/m", "property": "electronic permittivity and Born charges", "method": {"name": "HSE06 perturbation theory, with the ions held, on the structure from r²SCAN+rVV10", "program": "dft", "known_error": "In our tests of HSE06 on 19 crystals without moments, the electronic permittivity was typically 2% from the measured one, and at worst 35% too low, but no tested crystal was molecular or hydrogen-bonded."}, "notes": ["The indices and the reflectance, at normal incidence, hold well below the gap and above the vibrations, and the polarisability is by Clausius and Mossotti's relation. A single permittivity is a mean over directions, and the single index and the reflectance follow from the mean electronic permittivity. The principal indices are listed lowest first, and the birefringence is their spread.", "Tensors have x along a and y in the plane of a and b, and a Born tensor is that of the atom at its site's listed position, with a row for each direction of the field. An element's sites are numbered in the structure's order.", "The structure's stability wasn't tested in HSE06.", "The values leave out spin–orbit coupling.", "The remaining notes are on the crystal's structure and ground state.", "The gap in r²SCAN+rVV10 is typically 20 to 30% too narrow, by our tests."], "structure": {"cell": {"a": 9.13, "b": 18.686, "c": 4.608, "beta": 117.89}, "sites": [["Pb", "4g", 0, 0.2254, 0], ["H", "4i", 0.113, 0, 0.396], ["H", "8j", 0.0911, 0.3847, 0.7246], ["C", "4i", 0.1986, 0, 0.6556], ["C", "4i", 0.4344, 0, 0.3263], ["C", "8j", 0.1305, 0.4361, 0.8449], ["C", "8j", 0.1889, 0.1323, 0.6407], ["C", "8j", 0.2466, 0.4358, 0.1757], ["O", "8j", 0.1202, 0.1274, 0.3308], ["O", "8j", 0.2047, 0.1908, 0.7917]], "relaxed_in": "r²SCAN+rVV10", "starting_structure": "a measured one from the Crystallography Open Database"}, "values": {"electronic_permittivity": 3.6, "refractive_index": 1.9, "principal_refractive_indices": [1.632, 1.956, 2.076], "birefringence": 0.444, "reflectance_below_the_gap": 0.096, "electronic_polarisability_Å3_per_formula_unit": 38.5, "electronic_permittivity_tensor": [[2.71, 0, 0.27], [0, 3.83, 0], [0.27, 0, 4.26]], "born_charges_e": [{"site": "Pb", "mean": 3.21, "tensor": [[3.23, 0, -0.09], [0, 3.35, 0], [0.04, 0, 3.06]]}, {"site": "H1", "mean": 0.16, "tensor": [[0.2, 0, -0.04], [0, 0.21, 0], [0.02, 0, 0.08]]}, {"site": "H2", "mean": 0.12, "tensor": [[0.17, -0.05, 0], [-0.03, 0.04, -0.12], [-0.03, -0.15, 0.13]]}, {"site": "C1", "mean": 0.03, "tensor": [[-0.05, 0, -0.08], [0, 0.25, 0], [-0.09, 0, -0.11]]}, {"site": "C2", "mean": 0.0, "tensor": [[0.05, 0, 0.17], [0, -0.52, 0], [0.19, 0, 0.45]]}, {"site": "C3", "mean": 0.02, "tensor": [[-0.02, -0.02, -0.03], [-0.09, 0.1, -0.18], [-0.05, 0.12, 0]]}, {"site": "C4", "mean": 2.2, "tensor": [[0.34, -0.73, 0.01], [-0.44, 2.87, -0.18], [-0.02, 0.26, 3.39]]}, {"site": "C5", "mean": -0.44, "tensor": [[-0.1, 0.1, -0.09], [0.09, -0.67, 0.26], [-0.06, 0.13, -0.56]]}, {"site": "O1", "mean": -1.76, "tensor": [[-0.62, 0.29, -0.07], [0.27, -1.53, 0.67], [-0.09, 0.88, -3.13]]}, {"site": "O2", "mean": -1.84, "tensor": [[-1.49, 0.42, 0.2], [0.04, -2.45, -0.57], [0.18, -0.83, -1.57]]}]}, "ground_state": {"method": "r²SCAN+rVV10", "program": "dft", "energy_above_hull_meV_per_atom": 172, "magnetic_order": "none"}, "notes_on_the_results": {"notes": ["Light that passes straight through the layers has indices of 1.632 and 2.076, which differ by 0.444."]}, "run_times": {"this_property": ["HSE06 single point (32 atoms, 15 k-points): 26 s on 16 vCPUs (Intel Xeon).", "HSE06 DFPT permittivity and Born charges with their ground state (32 atoms, 15 k-points, further k-points of its own for the field's response): 3.8 min on 16 vCPUs (Intel Xeon).", "Together these used 67 vCPU-minutes."]}}